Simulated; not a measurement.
{"formula": "Ca2MgSi2O7", "space_group": "P-42_1m", "property": "the elastic constants, and the bulk, shear and Young's moduli", "method": {"name": "small strains, starting from the crystal as relaxed in RPBE", "program": "our DFT code", "run_in": "RPBE", "as_run": ["Our DFT code strained the relaxed crystal, in RPBE."], "in_general": "The cell is strained slightly along each independent direction, its atoms are relaxed, and the elastic constants are read from the stresses, in the ground state's own method and magnetic order. The moduli are Hill's means for a dense polycrystal at 0 K. They say how a perfect crystal gives at first, and nothing of when it yields or breaks. Our DFT code, VASP or ABINIT gives the forces and stresses, and our own scripts fit the constants to them. Outside our DFT code they also relax the atoms, and they correct VASP's stress for its cutoff."}, "notes": ["Our DFT code strained the relaxed crystal, in RPBE."], "caution": "Some of these results are doubtful; see the notes after them.", "structure": {"cell": {"a": 7.99, "c": 5.132}, "sites": [["Ca", "4e", 0.1734, 0.6734, 0.5017], ["Mg", "2a", 0, 0, 0], ["Si", "4e", 0.3593, 0.8593, 0.0705], ["O", "2c", 0, 0.5, 0.815], ["O", "4e", 0.3553, 0.8553, 0.7549], ["O", "8f", 0.0819, 0.1857, 0.7819]], "relaxed_in": "RPBE", "starting_structure": "a calculated one from the Materials Project"}, "values": {"bulk_modulus_in_GPa": 75, "shear_modulus_in_GPa": 27, "Young's_modulus_in_GPa": 71}, "notes_on_the_results": {"notes": ["Elastic constants in GPa (atoms relaxed under strains of about 1%, x along a and y in the plane of a and b): C₁₁ = 123, C₁₂ = 80.7, C₁₃ = 35.8, C₃₃ = 128, C₄₄ = 13.7, C₆₆ = 57.0.", "A polycrystal, by Hill's mean: bulk modulus 74.7 GPa, shear modulus 26.7 GPa, Young's modulus 71.5 GPa, Poisson's ratio 0.34. The crystal is so anisotropic that the mean is only a rough guide, since Reuss's and Voigt's bounds put the shear modulus between 21.7 and 31.6 GPa."]}, "run_times": {"this_calculation": ["Our DFT code, RPBE relaxation in a fixed cell for the elastic constants, 4 runs (24 atoms, 54 k-points): from 32 s to 62 s (both of those: 9 steps) on 16 vCPUs, summing to 3.0 min.", "Our DFT code, RPBE relaxation in a fixed cell for the elastic constants (24 atoms, 54 k-points, 2 steps): 27 s on 4 vCPUs (Intel Xeon).", "Together these used 50 vCPU-minutes."]}}